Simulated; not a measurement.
{"formula": "TlLaSiSe4", "space_group": "P2_1", "property": "refractive index and optical absorption", "method": {"name": "r²SCAN+rVV10 by independent particles, moved to HSE06's gap, without excitons, local fields, phonons or spin–orbit coupling", "program": "dft", "known_error": "In our tests on 54 crystals with direct gaps over 1.2 eV, it missed the refractive index measured below the gap by 3% on average, while Abbe numbers were about a quarter too high, and absorption near the edge was often only half the measured."}, "notes": ["If p, d or f levels of Tl form a band edge, spin–orbit coupling mixes them, which can brighten a weak or forbidden transition, though not one that parity forbids, and can shrink the spread between polarisations. r²SCAN+rVV10 misplaces the f levels of La, so the transitions from or to them are unreliable.", "The onsets share the error of HSE06's gap. In our tests on 56 compounds of Tl, Pb or Bi, HSE06 without spin–orbit coupling missed the measured gap by 0.5 eV on average, and was usually too wide.", "The remaining notes are on the crystal's structure and ground state.", "The gap in r²SCAN+rVV10 is typically 20 to 30% too narrow, by our tests.", "With spin–orbit coupling a gap in r²SCAN+rVV10 is usually too narrow, so it needn't be nearer the real one than the gap without."], "caution": "Some of these results are doubtful; see the notes after them.", "structure": {"cell": {"a": 6.806, "b": 6.936, "c": 8.85, "beta": 108.07}, "sites": [["Tl", "2a", 0.2375, 0, 0.4323], ["La", "2a", 0.2657, 1.0009, 0.9453], ["Si", "2a", 0.2891, 0.4754, 0.1917], ["Se", "2a", 0.0949, 0.4728, 0.3554], ["Se", "2a", 0.1007, 0.4438, 0.9297], ["Se", "2a", 0.4759, 0.7315, 0.7591], ["Se", "2a", 0.4908, 0.7431, 0.2294]], "relaxed_in": "r²SCAN+rVV10", "starting_structure": "a guess, made by putting other elements into another crystal's structure, and relaxing or resizing it with learned potentials"}, "values": {"refractive_index_at_long_wavelengths": 2.58, "electronic_permittivity": 6.65, "refractive_index_at_589_nm": 2.77, "refractive_index_at_589_nm_by_polarisation": {"at 40° from a": 2.73, "along b": 2.77, "at 22° from c": 2.8}, "birefringence_at_long_wavelengths": 0.055, "birefringence_at_589_nm": 0.061, "abbe_number": 11, "onset_of_direct_absorption_at_1_per_μm_eV": 3.06, "onset_above_band_gap_eV": 0.3, "onset_of_direct_absorption_at_10_per_μm_eV": 3.56, "direct_absorption_at_589_nm_per_μm": 0, "efficiency_of_an_ideal_solar_cell_0.5_μm_thick_by_direct_absorption_percent": 3.9}, "ground_state": {"method": "r²SCAN+rVV10", "program": "dft", "energy_above_hull_meV_per_atom": 0, "magnetic_order": "none"}, "notes_on_the_results": {"notes": ["Every transition is moved up by 0.44 eV, which makes the least direct gap 2.82 eV, as in HSE06. The band gap in HSE06 is 2.77 eV, and without phonons nothing is absorbed between the two.", "The transition across r²SCAN+rVV10's least direct gap, at Γ, is weak: its Kane energy 2|p|²/m is 0.07 eV, as a mean over polarisations. The first transition at that point whose mean Kane energy is 1 eV or more lies 1.19 eV higher.", "Some polarisation reaches 1 per μm at 2.99 eV, and at 3.22 eV all of them do, a spread of 0.23 eV. The first polarisation lies along b and the last at 7° from c, 90° apart.", "Up to 10 eV, the mean ε₂, smoothed by 0.1 eV, has a peak of 12 at 5.0 eV.", "Sunlight (AM1.5G) offers 3.4 mA/cm² above the band gap of 2.77 eV, of which a film 500 nm thick on a mirror, with no reflection at its front, absorbs 1.7 by direct transitions. With only the radiative loss of a perfect absorber with that gap, a film's efficiency would be 3.9%.", "Spin–orbit coupling, which is left out, narrows the least direct gap by 0.11 eV, and may move the onsets by as much. The Abbe number would be lower, with the edge so near to blue light."]}, "run_times": {"this_property": ["HSE06 single point with band energies (14 atoms, 24 k-points, bands at 6 k-points): 56 s on 16 vCPUs (Intel Xeon).", "r²SCAN+rVV10 single point with independent-particle optics (14 atoms, 48 k-points, 24-point k-mesh for the optics, 187 bands, k·p interpolation between the k-points): 53 s on 4 vCPUs (AMD EPYC).", "r²SCAN+rVV10 single point with independent-particle optics (14 atoms, 48 k-points, 1 k-point for the optics, 50 empty bands): 55 s on 4 vCPUs (AMD EPYC).", "Together these used 22 vCPU-minutes."]}}